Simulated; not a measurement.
{"formula": "Ca2PdF6", "space_group": "P4_2/mnm", "property": "relaxed structure and formation energy", "method": {"name": "r²SCAN", "program": "dft", "known_error": "On oxides and halides in our tests, it missed measured formation enthalpies by 0.07 eV per atom and volumes by 1% on average. Its competing phases and elements may have used any of our builds. Put on one zero, their energies agreed within 0.13 meV per atom in nine of ten, but about one magnetic run in fifty ended in another state."}, "notes": ["A learned potential took the relaxation's first steps, and DFT finished it. No distortion of lower symmetry was looked for, except any that an order of spins or orbitals brings, so the crystal may be unstable against one.", "The hull is built from a list of measured and predicted phases of these elements, in the same method. Most of those were relaxed by a learned potential and then loosely by DFT, which in a few left the potential's cell as it was.", "In our tests the cohesive energies of 22 transition metals missed by 0.4 eV per atom on average, and a compound carries its elements' errors in proportion.", "A label such as F1 counts that element's sites, in the structure's order.", "The formation energy is relative to fcc Ca, fcc Pd (ferromagnetic in r²SCAN, unlike the real metal; the moments lower that metal by about 10 meV per Pd atom) and F₂ molecules.", "Its gap is called direct or indirect in the zone of the magnetic cell, which is twice as large as the crystal's primitive cell and folds its bands.", "r²SCAN can choose the wrong magnetic order, or give one to a crystal that really has none."], "caution": "Some of these results are doubtful; see the notes after them.", "structure": {"cell": {"a": 5.111, "c": 10.52}, "sites": [["Ca", "4e", 0, 0, 0.334], ["Pd", "2a", 0, 0, 0], ["F", "4f", 0.3013, 0.3013, 0], ["F", "8j", 0.3096, 0.3096, 0.337]], "relaxed_in": "r²SCAN", "before_relaxation": {"source": "a calculated one from the Alexandria database", "space_group": "P4_2/mnm", "cell": {"a": 5.179, "c": 10.633}, "sites": [["Ca", "4e", 0, 0, 0.3339], ["Pd", "2a", 0, 0, 0], ["F", "4f", 0.3011, 0.3011, 0], ["F", "8j", 0.3092, 0.3092, 0.3361]]}}, "values": {"formation_energy_eV_per_atom": -3.232, "energy_above_hull_meV_per_atom": 69, "cohesive_energy_eV_per_atom": 4.74, "band_gap_eV": 2.47, "gap_is_direct": true, "least_direct_gap_eV": 2.47, "density_g_per_cm3": 3.63, "volume_Å3_per_atom": 15.27, "magnetic_order": "antiferromagnetic", "kind_of_order_is_decided_in_this_method": true, "net_moment_μB_per_formula_unit": 0.0, "dimensions_of_bonding": 3, "is_polar": false, "nearest_neighbours_Å": {"Pd–F": 2.18, "Ca–F": 2.24}, "neighbours": {"Ca": "6 F (2 at 2.24 and 4 at 2.26 Å) [CaF₆ octahedron, angles 75 to 103°]", "Pd": "6 F (2 at 2.18 and 4 at 2.20 Å) [PdF₆ octahedron, angles 77 to 103°]", "F1": "1 Pd at 2.18 Å and 2 Ca at 2.26 Å", "F2": "1 Pd at 2.20 Å and 2 Ca at 2.24 and 2.26 Å"}, "shortest_distances_of_other_pairs_Å": {"Ca–Ca": 3.49, "Ca–Pd": 3.51}, "lowest_mixture_of_other_formulas": [{"formula": "CaF2", "space_group": "Fm-3m", "share_of_atoms": 0.667, "formation_energy_eV_per_atom": -4.245, "structure_is_from": "the Materials Project"}, {"formula": "PdF2", "space_group": "Pa-3", "share_of_atoms": 0.333, "formation_energy_eV_per_atom": -1.412, "structure_is_from": "the Materials Project"}], "energy_above_that_mixture_meV_per_atom": 69}, "notes_on_the_results": {"notes": ["Through its 6 F, Ca shares edges with 1 Ca and 1 Pd, and corners with 4 Ca (Ca–F–Ca 127°) and 4 Pd. Through its 6 F, Pd shares edges with 2 Ca, and corners with 8 Ca.", "Another structure of this formula, one built by analogy with a form of Ba₂PdF₆, in space group Cmce, lies 59 meV per atom below the crystal. That structure has a formation energy of −3.291 eV per atom and 13.5 Å³ per atom, and is listed with 18 atoms in its primitive cell. On its own mesh of k-points, that structure's gap is 1.9 eV in r²SCAN.", "The PdF₂ in the mixture lies 2 meV per atom below its usual form, which is in space group P4_2/mnm (COD 2310524).", "Without a U, the gap in r²SCAN of a compound with moments on an open d shell can be several times too narrow."]}, "run_times": {"relaxation_and_ground_state": ["The learned potential PET-MAD, first guess at the structure, which DFT may not use (18 atoms): 12 s on 4 vCPUs (AMD EPYC).", "r²SCAN single point, 6 runs (18 atoms): from 8 s (75 k-points, light settings) to 29 s (144 k-points, spin-polarised) on 4 vCPUs (AMD EPYC), summing to 1.8 min.", "r²SCAN single point, 6 runs (spin-polarised): from 10 s (18 atoms, 150 k-points) to 33 s (36 atoms, 72 k-points) on 16 vCPUs (AMD EPYC), summing to 99 s.", "r²SCAN relaxation (18 atoms, 75 k-points, spin-polarised, 6 steps): 11 s on 16 vCPUs (AMD EPYC).", "r²SCAN single point with band energies, 2 runs (36 atoms, 72 k-points, spin-polarised): 84 s (bands at 41 k-points) and 1.9 min (bands at 60 k-points) on 16 vCPUs (AMD EPYC).", "Together these used 90 vCPU-minutes."]}}